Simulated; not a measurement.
{"formula": "Pt3Si", "space_group": "Pnma", "property": "a calculation that gave no result", "of": {"calculation": "a search for hops in a learned potential", "settings": {"ion": "Pt", "by": "vacancy"}}, "method": {"name": "a search for hops in a learned potential, for the crystal as relaxed in r²SCAN", "program": "UPET 0.3.1, and the DFT code"}, "structure": {"cell": {"a": 5.656, "b": 7.574, "c": 5.54}, "sites": [["Pt", "4c", 0.0043, 0.25, 0.0796], ["Pt", "8d", 0.1807, 0.0482, 0.6867], ["Si", "4c", 0.4127, 0.25, -0.0023]], "relaxed_in": "r²SCAN", "starting_structure": "a calculated one from the Materials Project"}, "ground_state": {"method": "r²SCAN", "program": "dft", "energy_above_hull_meV_per_atom": 72, "magnetic_order": "none"}, "notes_on_the_results": {"notes": ["No barrier is given for Pt by vacancies, since the lowest path that was found between Pt's own sites needs a hop of 2.94 Å, while Si's lie 2.35 Å from them, so that a cycle of jumps through those, which isn't tried, may be lower. So DFT had no sound path to calculate. The search ran in the learned potential PET-MAD, in a supercell of 64 atoms that repeats every 11.0 Å, with the crystal's lattice held. The vacancy and its saddles were then relaxed again in a cell of 256 atoms (15.8 Å), whose energies are given. The vacancy is lowest at Pt1. It is 0.04 eV higher at Pt2. Energies are counted from the vacancy's lowest form. The vacancy's lowest hops are one from Pt1 to Pt2, of 2.84 Å along ⟨112⟩, with its saddle at 0.78 eV; one from Pt1 to Pt2, of 2.94 Å, at 0.86 eV; one from Pt1 to Pt2, of 2.80 Å, at 0.91 eV; one from Pt1 to Pt2, of 2.81 Å, at 0.92 eV; one from Pt2 to Pt2, of 2.97 Å, at 0.93 eV. Of 12 candidate hops, 7 were followed to a saddle. As the potential relaxes them, without DFT, the hops that it followed to a saddle cross the crystal in the bc plane at 0.86 eV, which fails a check and may be far off. That figure doesn't count as a value. Every barrier, place, length and energy here, but the perfect crystal's, comes from structures that the learned potential relaxed and DFT didn't. Within one search, any second potential only recalculates the energies, with no atom moved, and its figures aren't given here."]}, "run_times": {"this_calculation": ["The learned potential PET-MAD, relaxations and nudged elastic bands for a vacancy's hops, then single points of the smaller cell in PET-OMat (63 atoms, at least 7 paths, minima and saddles relaxed again with 255 atoms): 3.7 min on 16 vCPUs (AMD EPYC)."]}}